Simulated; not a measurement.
{"formula": "MgNb2O4", "space_group": "Pbcm", "property": "Seebeck coefficient against doping and temperature", "of": {"carriers": "holes"}, "method": {"name": "Boltzmann equation at a constant relaxation time, on r²SCAN's bands with spin–orbit coupling", "program": "The DFT code and BoltzTraP2 26.3.1", "known_error": "In our only tests with gaps over 1 eV in r²SCAN, on three oxides and TiCoSb, whose gaps reach 2.2 eV, it fell short of all 14 measured coefficients, typically by a third. Our checks add no k-points between the lines that a note describes, so a value can occasionally be off by several times what they show, above all where many bands cross near an edge, as in a supercell."}, "notes": ["Each mass is that of one parabolic band with as many holes and the same conductivity or Seebeck coefficient.", "The values without an axis are for grains of all orientations side by side.", "While one sign of carrier conducts, the coefficient depends on how the relaxation time changes with energy, and not on its length. The second set of values has scattering in proportion to the density of states, which in doped crystals missed measurements by more, nearly always falling short, and sometimes had the wrong sign.", "The highest power factor is sought among the dopings of 10¹⁷ to 10²¹ per cm³ that give the coefficient the carriers' own sign, and leave the Fermi level within 0.5 eV of the gap.", "Doping only moves the Fermi level in the static crystal's bands, which is crude at 10²¹ per cm³. Phonon drag and polarons are left out, and whether the crystal can be so doped or so heated isn't calculated.", "The remaining notes are on the crystal's structure and ground state.", "The crystal lies 37 meV per atom above another structure of this formula, one from our own calculations in space group Pnnm.", "The gap in r²SCAN is typically 20 to 30% too narrow, by our tests."], "structure": {"cell": {"a": 4.997, "b": 11.007, "c": 5.773}, "sites": [["Mg", "4d", 0.1876, 0.0034, 0.25], ["Nb", "4c", 0.344, 0.25, 0], ["Nb", "4d", 0.1603, 0.7443, 0.25], ["O", "4d", 0.477, 0.866, 0.25], ["O", "4d", 0.4948, 0.1298, 0.25], ["O", "8e", 0.0082, 0.1267, 0.5032]], "relaxed_in": "r²SCAN", "starting_structure": "a guess, made by putting other elements into another crystal's structure, and relaxing or resizing it with learned potentials"}, "values": {"net_doping_per_cm3": [1e+18, 1e+19, 1e+20, 1e+21], "seebeck_coefficient_microvolt_per_K": {"300 K": [453, 260, 97, 24], "600 K": [546, 350, 167, 52], "900 K": [603, 406, 217, 84]}, "seebeck_coefficient_with_scattering_by_density_of_states_microvolt_per_K": {"300 K": [406, 214, 64, 4], "600 K": [493, 297, 119, 5], "900 K": [544, 347, 160, 14]}, "seebeck_coefficient_by_axis_microvolt_per_K": {"a": {"300 K": [453, 260, 98, 26], "600 K": [546, 350, 167, 61], "900 K": [606, 409, 220, 100]}, "b": {"300 K": [453, 259, 97, 18], "600 K": [546, 349, 166, 37], "900 K": [599, 402, 212, 54]}, "c": {"300 K": [454, 260, 97, 25], "600 K": [546, 350, 167, 52], "900 K": [604, 407, 218, 86]}}, "conductivity_over_relaxation_time_1e18_per_ohm_m_s": {"300 K": [0.037, 0.37, 3.5, 27], "600 K": [0.035, 0.35, 3.4, 26], "900 K": [0.033, 0.33, 3.2, 25]}, "conductivity_over_relaxation_time_by_axis_1e18_per_ohm_m_s": {"a": {"300 K": [0.041, 0.41, 3.9, 30], "600 K": [0.039, 0.38, 3.7, 29], "900 K": [0.036, 0.36, 3.5, 29]}, "b": {"300 K": [0.03, 0.3, 2.8, 21], "600 K": [0.028, 0.28, 2.7, 20], "900 K": [0.026, 0.26, 2.5, 18]}, "c": {"300 K": [0.041, 0.41, 3.9, 31], "600 K": [0.039, 0.39, 3.7, 29], "900 K": [0.036, 0.36, 3.5, 28]}}, "undoped_seebeck_coefficient_microvolt_per_K": {"900 K": 229}, "undoped_seebeck_coefficient_with_scattering_by_density_of_states_microvolt_per_K": {"900 K": 764}, "undoped_seebeck_coefficient_by_axis_microvolt_per_K": {"a": {"900 K": 389}, "b": {"900 K": null}, "c": {"900 K": 335}}, "undoped_conductivity_over_relaxation_time_1e18_per_ohm_m_s": {"900 K": 0.00092}, "undoped_conductivity_over_relaxation_time_by_axis_1e18_per_ohm_m_s": {"a": {"900 K": 0.00091}, "b": {"900 K": 0.00091}, "c": {"900 K": 0.00094}}, "undoped_carriers_of_each_sign_per_cm3": {"900 K": 1.8e+16}, "fermi_level_below_the_valence_band_top_eV": {"300 K": [-0.07, -0.01, 0.1, 0.41], "600 K": [-0.2, -0.08, 0.07, 0.4], "900 K": [-0.35, -0.17, 0.03, 0.37]}, "conductivity_mass_in_electron_masses": {"300 K": [0.75, 0.76, 0.8, 1.0], "600 K": [0.8, 0.81, 0.84, 1.1], "900 K": [0.86, 0.86, 0.89, 1.1]}, "seebeck_mass_in_electron_masses": {"300 K": [0.73, 0.73, 0.75, 0.79], "600 K": [0.75, 0.76, 0.77, 0.87], "900 K": [0.78, 0.78, 0.8, 0.98]}, "highest_power_factor_over_relaxation_time_1e10_W_per_m_K2_s": {"300 K": 3.5, "600 K": 9.7, "900 K": 18}, "doping_at_that_power_factor_per_cm3": {"300 K": 6e+19, "600 K": 2e+20, "900 K": 4e+20}, "seebeck_coefficient_at_that_power_factor_microvolt_per_K": {"300 K": 129, "600 K": 131, "900 K": 128}, "gap_of_these_bands_eV": 1.48}, "ground_state": {"method": "r²SCAN", "program": "dft", "energy_above_hull_meV_per_atom": 37, "magnetic_order": "none"}, "notes_on_the_results": {"notes": ["The bands have a gap of 1.48 eV, against a gap of 1.49 eV without spin–orbit coupling.", "Within 0.3 eV of their top, the valence bands have maxima at Γ (one valley).", "The sums count the calculated bands' states within 1.2 eV of the band edges, with BoltzTraP2's limit on the Fermi function's argument (fd._FD_XMAX) set to 60. For the second set, our script finds the mean squared velocity at each energy in bins of 0.005 meV, on up to eight randomly shifted k-meshes.", "BoltzTraP2 interpolated the bands from 774 k-points that symmetry leaves distinct, and misses further points near the edges by about 1 meV. The crystal's lattice planes lie up to 11.0 Å apart, so each k-point near a band edge was put on a line of 16 across the zone, at right angles to those planes. As a check, the sums were repeated with lines of half as many, and with a Fourier series that is smoother from one line to the next, each time with other random shifts. That changes the given tables of Seebeck coefficients and conductivities by 5% or less, with a coefficient's size taken as at least 86 μV/K and at most 500. Any that it changes by over 5%, or doesn't give, is null, as is an axis's coefficient wherever its conductivity is. So is any mass or power factor that rests on one, or itself changes by over 10%, or whose best doping isn't settled.", "The undoped values hang on the gap, and the coefficient above all on the assumption that electrons and holes have the same relaxation time. At 900 K they hold only for a perfect crystal, since a real one's defects can outnumber so few carriers. At 300 and 600 K so few carriers cross the gap that they aren't given."]}, "run_times": {"this_property": ["r²SCAN+SOC single point with band energies, 4 runs (28 atoms, 36 k-points): from 41 s (bands at 35 k-points) to 91 s (bands at 80 k-points) on 16 vCPUs (Intel Xeon), summing to 4.2 min.", "r²SCAN+SOC single point with band energies, 4 runs (28 atoms, 36 k-points): from 3.1 min to 4.0 min (both of those: bands at 147 k-points) on 16 vCPUs (Intel Xeon), summing to 14 min.", "BoltzTraP2, band interpolation and Boltzmann transport, 3 runs (28 atoms, 18 bands): from 22 s to 29 s (both of those: 774 irreducible k-points) on 4 vCPUs (AMD EPYC), summing to 73 s.", "BoltzTraP2, band interpolation and search for valleys (28 atoms, 18 bands, 191 irreducible k-points): 2 s on 4 vCPUs (AMD EPYC).", "Together these used 5.0 vCPU-hours."]}}